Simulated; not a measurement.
{"formula": "Sr2LaUO6", "space_group": "P2_1/c", "property": "effective masses", "method": {"name": "r²SCAN+U without spin–orbit coupling or phonons, as the bare bands' conductivity masses, averaged over each edge's carriers at 300 K", "program": "The DFT code and BoltzTraP2 26.3.1"}, "notes": ["A carrier's mass is the harmonic mean over directions.", "The distance to the next band is the least at one k-point, among the states within 0.1 eV of the edge.", "A density-of-states mass is that of one band with both spins which would hold as many carriers.", "The moments are held in their order, which a real crystal may have lost at 300 K. Another order, even of nearly the same energy, can halve or double a heavy mass.", "Values are capped at 50 mₑ. A heavier mass is only rough, and the interpolation's noise can make it far too light.", "These masses can depend strongly on the U, and with the same U two codes differed by a quarter in one of our tests. Real carriers in such a crystal may hop as small polarons, which are left out.", "In reality an actinide's 5f bands are much changed by spin–orbit coupling and by correlation, which are left out, so the figures for any edge that is made of them are only a rough guide.", "Coordinates of k are in the reciprocal axes of the conventional cell.", "The remaining notes are on the crystal's structure and ground state.", "The ground state's moments on uranium are the spins alone, without the orbital moments that spin–orbit coupling brings. The real moments on uranium, and their order, may be quite different, or they may vanish.", "In our tests on UO₂, CeO₂ and CeF₃, the gap in r²SCAN+U was about 1 to 3 eV too narrow (against the measured gaps in Chen and Kaltsoyannis, J. Phys. Chem. C 126, 11426, 2022; Lukens et al., Chemical Science, 2023; and Itoh et al., Journal of Luminescence, 2009).", "With spin–orbit coupling a gap in r²SCAN+U is usually too narrow, so it needn't be nearer the real one than the gap without.", "r²SCAN+U can choose the wrong magnetic order, or give one to a crystal that really has none."], "caution": "Some of these results are doubtful; see the notes after them.", "structure": {"cell": {"a": 6.043, "b": 6.24, "c": 10.571, "beta": 124.83}, "sites": [["Sr", "4e", 0.2609, 0.0486, 0.7469], ["La", "2a", 0, 0, 0], ["U", "2d", 0.5, 0, 0.5], ["O", "4e", 0.1504, 0.0544, 0.2658], ["O", "4e", 0.2672, 0.6851, 0.0555], ["O", "4e", 0.3859, 0.2152, 0.0692]], "relaxed_in": "r²SCAN+U (U = 1 eV on uranium)", "starting_structure": "a calculated one from the Alexandria database"}, "values": {"electron_mass_mₑ": 2.3, "electron_masses_by_direction_mₑ": {"at 16° from c": 1.8, "along b": 2.5, "at 16° from the normal to the bc plane": 2.8}, "electron_density_of_states_mass_mₑ": 2.5, "effective_density_of_conduction_states_at_300_K_per_cm3": 9.8e+19, "conduction_bottom_at": "zone-boundary point k = (0.5, 0, 0)", "distance_to_the_next_conduction_band_of_its_spin_eV": 0.0, "distance_to_the_conduction_bottom_of_the_other_spin_eV": 0.18, "hole_mass_mₑ": "over 50", "hole_masses_by_direction_mₑ": {"at 8° from the normal to the bc plane": "over 50", "at 8° from c": "over 50", "along b": "over 50"}, "hole_density_of_states_mass_mₑ": 28, "effective_density_of_valence_states_at_300_K_per_cm3": 3.6e+21, "valence_top_at": "Γ", "distance_to_the_next_valence_band_of_its_spin_eV": 0.0, "distance_to_the_valence_top_of_the_other_spin_eV": 1.32}, "ground_state": {"method": "r²SCAN+U", "program": "dft", "energy_above_hull_meV_per_atom": 0, "magnetic_order": "ferromagnetic", "kind_of_order_is_decided_in_this_method": false}, "notes_on_the_results": {"notes": ["The valence band comes within 0.02 eV of its top at the zone-boundary point k = (0.5, 0, 0) too.", "Holes, whose edge lies at Γ: 190 mₑ at 8° from the normal to the bc plane, 610 at 8° from c and 660 along b, with a harmonic mean of 360. Their band comes within 0.02 eV of that edge at the zone-boundary point k = (0.5, 0, 0), where the gap counts as direct. Their density-of-states mass, that of one band with both spins which would hold as many carriers as all their valleys do, is 27.6 mₑ. At the edge's own wavevector, the next band of its spin lies 0.01 eV lower. Among the states within 0.1 eV of the edge, that vertical distance falls to zero. The other spin's edge lies about 1.32 eV lower.", "HSE06 puts the conduction bottom at zone-boundary point k = (0, 0.5, 0.5), so the electrons' masses may differ from these.", "HSE06 puts the valence top at zone-boundary point k = (0, 0.5, 0.5), so the holes' masses may differ from these.", "The remaining notes are on the crystal's structure and ground state.", "The magnetic order is undecided, since the lowest states are too close to rank with confidence.", "The gap depends on the order: in r²SCAN+U and on the same k-points, another state, with opposed spins and no net moment, has a gap that is 0.12 eV wider."], "on_the_method": {"known_error": "We have no test on magnets or on bands as narrow as its holes', whose masses depend strongly on the functional and the U, and whose real carriers often hop as small polarons."}}, "run_times": {"this_property": ["r²SCAN+U single point with band energies, 5 runs (20 atoms, 108 k-points, spin-polarised): from 69 s (bands at 320 k-points) to 3.0 min (bands at 290 k-points) on 16 vCPUs, summing to 10 min.", "BoltzTraP2, band interpolation and Boltzmann transport (20 atoms, 20 bands, 542 irreducible k-points): 7 s on 4 vCPUs (AMD EPYC).", "Together these used 2.7 vCPU-hours."]}}